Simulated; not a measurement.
{"formula": "MnAl2I8", "space_group": "C2/m", "property": "band gap", "method": {"name": "HSE06, without phonons or spin–orbit coupling, but for the values that name the coupling", "program": "dft", "known_error": "We have no test on such magnets, and in our tests on 44 magnetic insulators of 3d metals HSE06 missed the measured gap by 0.7 eV on average."}, "notes": ["Whether the gap is direct is judged in the zone of the magnetic cell, which is twice as large as the crystal's primitive cell and folds its bands.", "Excitations within a partly filled d shell can absorb light far below this gap.", "That is with the moments along c, and is only an estimate, since a magnet's band edges may be other states in the two methods.", "The remaining notes are on the crystal's structure and ground state.", "r²SCAN+U+rVV10 can choose the wrong magnetic order, or give one to a crystal that really has none."], "caution": "The crystal's structure or ground state is in some doubt; see the notes after the results.", "values": {"band_gap_eV": 3.62, "gap_type": "indirect", "least_direct_gap_eV": 3.68, "band_gap_with_spin_orbit_eV": 3.43, "sizes_of_the_largest_moments_within_atomic_spheres_μB": {"Mn": 4.62}}, "structure": {"cell": {"a": 14.511, "b": 8.704, "c": 6.842, "beta": 91.95}, "sites": [["Mn", "2a", 0, 0, 0], ["Al", "4i", 0.1741, 0, 0.6213], ["I", "4i", 0.1736, 0, 0.2477], ["I", "4i", 0.3393, 0, 0.7378], ["I", "8j", 0.084, 0.2301, 0.757]], "relaxed_in": "r²SCAN+U+rVV10 (U = 1.7 eV on Mn)", "starting_structure": "a calculated one from the Open Quantum Materials Database"}, "ground_state": {"method": "r²SCAN+U+rVV10", "program": "dft", "energy_above_hull_meV_per_atom": 0, "band_gap_eV": 3.09, "band_gap_with_spin_orbit_eV": 2.9, "magnetic_order": "antiferromagnetic"}, "notes_on_the_results": {"notes": ["The gap with spin–orbit coupling is HSE06's, less the 0.19 eV that the coupling takes from the gap in r²SCAN+U+rVV10 on this structure.", "The remaining notes are on the crystal's structure and ground state.", "The crystal's relaxation moved far from the starting structure.", "The ground state's band edges weren't searched for again with spin–orbit coupling, so its gap with that may be too wide."]}, "run_times": {"this_property": ["HSE06 single point with band energies (22 atoms, 12 k-points, bands at 4 k-points, spin-polarised): 1.9 min on 32 vCPUs (Intel Xeon)."]}}